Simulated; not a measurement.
{"material": "amorphous SiO₂/largely crystalline HfO₂ with an oxide layer of 75% Sn and 25% Nd", "family": "dipole layers between amorphous silica and largely crystalline hafnia", "design": {"dopant": "Sn", "codopant": "Nd", "share": 25}, "added_cations_1e14_per_cm2": {"Nd": 1.81, "Sn": 5.44}, "method": "Learned potentials made this structure. NEP89 quenched the two films, and PET-MAD relaxed them, and then, with every mass set to 25 u, melted the middle of the stack at 5000 K, held it at 3200 K for 4.5 ps, cooled it to 1400 K in 9 ps and then to 100 K, and relaxed it. r²SCAN in our DFT code at 500 eV (PAW, Γ point, dipole correction) then relaxed it for up to 12 steps, towards 0.12 eV/Å. Atoms tagged 0 stayed where the potentials put them, and those tagged 2 moved as one body. The undoped stacks' and crystalline oxides' values were calculated beforehand in our DFT code, with the same PAW files. A threshold shift is the vacuum step of a blank, which is the same stack with a layer of HfO₂, less this stack's. The learned potential is poor for open 4f shells, so it melted La in place of Nd, and only the DFT relaxation tells the two apart. There Nd is trivalent, with its 4f electrons held in the core, so their levels are left out of the gap.", "check_against_measurements": "This method missed its check: for six elements, differences between mean shifts were 0.32 V off, where 0.25 was allowed and predicting no change gives 0.44. That supports a large change's direction, and not its size. The other quantities are unchecked. No measured shift was compared for Nd. No measured shift was compared for Sn.", "limits": "There is no silicon channel, gate metal or fixed charge, and the layer was put at the interface by hand. The potentials have no explicit long-range electrostatics. PET-MAD's energies favour large dipoles more than r²SCAN's do, so it probably exaggerates differences between layers. The slab's free faces can set its gap. The melt's height is fixed by an assumed volume for each oxide, which the added thickness mostly repeats.", "note": "This is one small glass. Its step scatters from glass to glass by 0.6 to 1.2 V, depending on the layer, so only the mean of many is a prediction. A state's shares are as our DFT code divides it among the atoms, and another division would give other shares.", "caution": "Some of these results are doubtful; see the notes after them.", "zero_of_the_shifts": "The blank only adds HfO₂ to HfO₂, which should shift nothing, yet its vacuum step lies 0.26 ± 0.05 V from that of the stack with no layer, for an unknown cause. So the zero of these shifts is unsure by about that much, and those from the blank were mostly more negative than the measured ones. This layer's mean shift is negative from the blank and positive from the stack with no layer, so the calculation doesn't show which way it moves a threshold.", "threshold_shift_of_all_cells_V": {"mean": -0.174, "standard_error": 0.07, "cells": 122, "mean_from_the_stack_with_no_layer": 0.072}, "r2SCAN": {"vacuum_step_hafnia_less_silica_eV": -1.359, "slab_gap_eV": 2.917, "highest_filled_state_shares": {"Si": 0.0, "O": 0.95, "Hf": 0.04, "Sn": 0.01, "Nd": 0.0}, "lowest_empty_state_shares": {"Si": 0.02, "O": 0.6, "Hf": 0.05, "Sn": 0.32, "Nd": 0.01}, "threshold_shift_V": -0.267, "largest_force_left_eV_per_angstrom": 0.356, "dopants": {"Nd": {"effective_coordination_number": 4.95, "oxygen_bond_angstrom": 2.425, "share_of_its_oxygens_on_Si": 0.5, "share_of_its_oxygens_on_Hf": 0.2}, "Sn": {"effective_coordination_number": 5.6, "oxygen_bond_angstrom": 2.072, "share_of_its_oxygens_on_Si": 0.3, "share_of_its_oxygens_on_Hf": 0.59}}, "Si_O_Si_bridges": 43, "oxygens_on_one_Si": 10, "O_O_bonds": 0}, "structure_from_the_learned_potentials": {"cell_angstrom": [10.5, 10.5, 29.0], "elements": "Si Si O O Si O O Si O Si Si Si O O O O Si Si O O O O Si O O O O O Si O Si O O O O O Si O Si O Si O O O O O O O O O Si O Si Si Si Si O Si O O O O O Si Si O O O O O O Si O O O O O O Hf O O O O O Hf O O Hf O Hf O O Hf O O O Hf Hf O Hf Hf O O Hf O O O O Hf Hf O Hf Hf Hf O O O O Hf O O O O O O O Hf O Hf Hf O O Hf O O O O Hf Hf Hf O Hf O O O O O O O Sn O Sn O Sn O Sn Nd Sn O O O O Sn O O O Nd", "tags": "10011110111001011101001010100101101010011100011111101000111000010011101011221221211222222111112112122221121222212121111222111111212221212121112211111111111111111111111", "positions_angstrom": [[6.924, 3.778, 12.283], [10.06, 7.42, 6.259], [2.42, 7.739, 7.398], [3.634, 8.064, 9.741], [0.125, 7.857, 13.518], [0.902, 3.556, 9.474], [7.478, 3.446, 10.784], [6.4, 3.985, 6.806], [5.108, 10.17, 10.159], [2.448, 1.272, 11.968], [7.328, 0.856, 12.585], [7.18, 6.887, 5.953], [9.618, 8.591, 7.311], [3.397, 0.314, 12.9], [2.889, 2.609, 8.322], [0.631, 9.109, 9.524], [0.208, 4.838, 10.226], [7.797, 4.538, 9.58], [6.654, 5.325, 5.863], [7.606, 7.556, 12.432], [2.307, 5.9, 5.602], [6.117, 7.909, 5.222], [3.858, 4.029, 11.486], [0.992, 3.598, 6.796], [4.211, 4.354, 9.933], [8.722, 7.001, 5.393], [8.947, 7.625, 10.136], [6.251, 1.048, 8.369], [8.091, 9.01, 7.676], [9.328, 4.862, 9.407], [3.432, 8.661, 8.248], [1.909, 0.543, 10.628], [1.209, 1.775, 12.897], [0.709, 1.144, 8.243], [5.56, 6.15, 17.951], [4.889, 4.062, 7.375], [7.544, 7.24, 10.854], [2.571, 5.163, 8.076], [4.986, 8.916, 5.847], [0.18, 8.158, 11.942], [1.467, 10.479, 9.172], [8.832, 0.557, 12.975], [0.806, 8.001, 5.355], [0.138, 6.085, 7.02], [6.625, 2.439, 6.224], [6.121, 10.418, 13.204], [7.207, 0.839, 10.975], [6.236, 7.985, 10.321], [0.026, 4.551, 11.771], [7.102, 5.776, 10.344], [4.835, 8.644, 10.65], [2.778, 10.134, 8.24], [0.051, 7.816, 10.362], [1.266, 2.675, 8.131], [3.678, 4.028, 8.442], [6.469, 0.862, 6.745], [2.867, 4.885, 12.36], [4.617, 9.822, 13.237], [6.966, 2.37, 13.164], [7.447, 4.266, 8.005], [7.717, 10.283, 6.688], [4.834, 8.659, 7.454], [3.55, 8.438, 5.161], [6.588, 0.158, 9.665], [1.484, 5.181, 6.85], [7.299, 7.582, 7.438], [3.433, 2.462, 11.542], [7.741, 9.64, 9.12], [2.833, 4.128, 15.211], [5.354, 0.035, 5.82], [4.487, 8.567, 12.219], [2.321, 7.546, 5.783], [7.667, 7.94, 15.795], [1.48, 0.279, 15.403], [3.824, 4.266, 23.788], [6.27, 7.761, 23.836], [7.961, 0.778, 20.028], [6.589, 6.009, 22.024], [7.706, 0.761, 22.304], [5.682, 6.486, 14.785], [3.868, 6.006, 21.828], [0.773, 6.398, 10.013], [0.021, 4.224, 20.069], [9.123, 9.508, 21.827], [7.707, 4.26, 22.31], [9.077, 7.761, 23.785], [3.823, 0.762, 23.779], [2.458, 7.758, 22.306], [6.265, 0.756, 23.829], [4.212, 2.486, 19.714], [8.194, 2.444, 17.978], [9.799, 2.789, 14.774], [9.39, 9.627, 19.714], [8.073, 6.073, 18.294], [9.071, 0.763, 23.78], [5.214, 0.522, 19.544], [9.349, 9.198, 16.373], [10.371, 6.008, 23.413], [10.342, 10.16, 17.97], [2.458, 4.26, 22.31], [5.123, 9.506, 23.407], [6.588, 2.511, 22.022], [1.343, 9.509, 22.026], [8.122, 2.444, 15.913], [6.636, 1.154, 16.227], [6.268, 4.256, 23.839], [0.317, 2.546, 18.148], [9.117, 2.514, 21.828], [5.12, 6.007, 23.415], [2.455, 0.761, 22.308], [3.868, 2.517, 21.829], [9.5, 6.005, 19.7], [7.709, 7.758, 22.309], [6.763, 4.35, 18.344], [1.339, 6.008, 22.018], [2.823, 2.468, 18.235], [2.503, 9.616, 18.235], [8.052, 7.819, 20.224], [9.385, 2.509, 19.725], [9.075, 4.266, 23.785], [3.871, 9.506, 21.823], [1.338, 2.509, 22.018], [2.796, 0.761, 20.204], [5.303, 4.359, 19.861], [5.661, 2.578, 18.273], [0.062, 0.812, 20.139], [1.621, 7.437, 18.198], [9.108, 0.545, 15.789], [10.37, 9.508, 23.415], [4.172, 6.001, 19.705], [1.02, 7.756, 23.835], [1.014, 0.761, 23.837], [5.12, 2.509, 23.414], [4.262, 9.262, 14.753], [1.018, 4.257, 23.836], [7.986, 4.174, 20.064], [3.827, 7.76, 23.778], [3.959, 9.453, 19.677], [10.369, 2.509, 23.412], [6.825, 7.699, 18.625], [1.677, 7.64, 13.976], [6.704, 0.801, 18.172], [6.594, 9.507, 22.016], [9.117, 6.011, 21.827], [8.006, 9.387, 18.1], [10.059, 9.158, 14.335], [0.601, 8.139, 16.569], [3.198, 7.69, 16.559], [6.976, 4.084, 16.275], [1.433, 0.844, 18.546], [5.285, 7.802, 19.947], [2.154, 8.944, 15.391], [0.02, 7.849, 19.518], [1.535, 4.134, 18.605], [9.751, 6.564, 14.044], [10.396, 0.897, 14.195], [4.819, 4.182, 14.84], [7.692, 6.651, 14.164], [0.369, 5.757, 18.109], [2.838, 5.724, 18.223], [2.726, 7.678, 20.056], [2.808, 4.187, 20.223], [5.145, 7.908, 16.05], [7.554, 4.819, 13.345], [5.493, 9.076, 17.653], [5.318, 4.131, 12.284], [1.0, 4.441, 13.756]]}, "structure_after_r2SCAN": {"cell_angstrom": [10.5, 10.5, 29.0], "elements": "Si Si O O Si O O Si O Si Si Si O O O O Si Si O O O O Si O O O O O Si O Si O O O O O Si O Si O Si O O O O O O O O O Si O Si Si Si Si O Si O O O O O Si Si O O O O O O Si O O O O O O Hf O O O O O Hf O O Hf O Hf O O Hf O O O Hf Hf O Hf Hf O O Hf O O O O Hf Hf O Hf Hf Hf O O O O Hf O O O O O O O Hf O Hf Hf O O Hf O O O O Hf Hf Hf O Hf O O O O O O O Sn O Sn O Sn O Sn Nd Sn O O O O Sn O O O Nd", "tags": "10011110111001011101001010100101101010011100011111101000111000010011101011221221211222222111112112122221121222212121111222111111212221212121112211111111111111111111111", "positions_angstrom": [[7.096, 3.592, 12.233], [10.06, 7.42, 6.259], [2.42, 7.739, 7.398], [3.63, 8.053, 9.732], [0.406, 7.699, 13.25], [0.919, 3.51, 9.475], [7.558, 3.304, 10.698], [6.4, 3.985, 6.806], [5.186, 10.096, 10.183], [2.574, 1.195, 11.879], [7.552, 0.697, 12.435], [7.18, 6.887, 5.953], [9.618, 8.591, 7.311], [3.565, 0.223, 12.731], [2.889, 2.609, 8.322], [0.616, 9.104, 9.394], [0.302, 4.854, 10.151], [7.847, 4.453, 9.566], [6.654, 5.325, 5.863], [7.767, 7.548, 12.223], [2.307, 5.9, 5.602], [6.117, 7.909, 5.222], [4.013, 3.9, 11.583], [0.992, 3.598, 6.796], [4.126, 4.381, 10.012], [8.722, 7.001, 5.393], [8.971, 7.534, 9.885], [6.251, 1.048, 8.369], [8.091, 9.01, 7.676], [9.369, 4.798, 9.433], [3.432, 8.661, 8.248], [1.899, 0.474, 10.611], [1.402, 1.709, 12.887], [0.709, 1.144, 8.243], [5.835, 5.68, 17.436], [4.889, 4.062, 7.375], [7.599, 7.173, 10.666], [2.571, 5.163, 8.076], [4.986, 8.916, 5.847], [0.24, 8.0, 11.702], [1.456, 10.471, 9.135], [9.054, 0.383, 12.768], [0.806, 8.001, 5.355], [0.138, 6.085, 7.02], [6.625, 2.439, 6.224], [6.325, 10.281, 13.015], [7.312, 0.85, 10.869], [6.245, 7.844, 10.131], [0.339, 4.683, 11.717], [7.146, 5.661, 10.358], [4.905, 8.542, 10.579], [2.778, 10.134, 8.24], [0.072, 7.755, 10.131], [1.266, 2.675, 8.131], [3.678, 4.028, 8.442], [6.469, 0.862, 6.745], [3.188, 4.532, 12.849], [4.8, 9.766, 13.073], [7.238, 2.187, 13.122], [7.447, 4.266, 8.005], [7.717, 10.283, 6.688], [4.834, 8.659, 7.454], [3.55, 8.438, 5.161], [6.617, 0.141, 9.631], [1.484, 5.181, 6.85], [7.299, 7.582, 7.438], [3.532, 2.374, 11.393], [7.762, 9.619, 9.122], [2.392, 3.863, 15.62], [5.354, 0.035, 5.82], [4.65, 8.436, 12.162], [2.321, 7.546, 5.783], [7.781, 7.667, 15.481], [1.704, 0.027, 15.284], [4.166, 3.761, 23.217], [6.612, 7.256, 23.264], [8.32, 0.318, 19.475], [6.932, 5.504, 21.452], [8.048, 0.256, 21.732], [5.894, 6.372, 14.274], [4.211, 5.5, 21.256], [0.83, 6.373, 9.751], [0.374, 3.716, 19.369], [9.465, 9.003, 21.255], [8.049, 3.755, 21.738], [9.419, 7.256, 23.213], [4.165, 0.256, 23.207], [2.8, 7.253, 21.734], [6.607, 0.251, 23.257], [4.456, 2.013, 19.18], [8.416, 2.15, 17.412], [9.864, 2.536, 14.544], [9.748, 9.143, 19.215], [8.371, 5.558, 17.705], [9.413, 0.258, 23.209], [5.545, 0.046, 19.198], [9.612, 8.839, 15.978], [10.713, 5.503, 22.841], [10.702, 9.617, 17.492], [2.8, 3.755, 21.738], [5.465, 9.002, 22.836], [6.93, 2.006, 21.45], [1.685, 9.004, 21.454], [8.015, 2.042, 15.381], [6.808, 0.558, 15.836], [6.611, 3.751, 23.268], [0.622, 2.018, 17.494], [9.459, 2.009, 21.256], [5.462, 5.502, 22.844], [2.797, 0.256, 21.736], [4.21, 2.012, 21.258], [9.808, 5.445, 19.125], [8.052, 7.253, 21.738], [7.012, 3.862, 17.85], [1.681, 5.503, 21.447], [3.176, 1.912, 17.608], [2.886, 9.125, 17.471], [8.381, 7.27, 19.672], [9.739, 2.058, 19.112], [9.417, 3.761, 23.214], [4.213, 9.001, 21.252], [1.68, 2.004, 21.447], [3.08, 0.204, 19.583], [5.617, 3.893, 19.357], [5.964, 2.055, 17.871], [0.405, 0.357, 19.548], [1.873, 6.935, 17.704], [9.284, 0.223, 15.549], [10.712, 9.003, 22.843], [4.478, 5.515, 19.16], [1.362, 7.252, 23.264], [1.356, 0.256, 23.265], [5.462, 2.004, 22.843], [4.51, 9.298, 14.624], [1.36, 3.752, 23.264], [8.332, 3.721, 19.544], [4.169, 7.254, 23.206], [4.319, 8.963, 19.088], [10.711, 2.004, 22.841], [7.147, 7.19, 18.12], [1.988, 7.626, 13.589], [6.978, 0.297, 17.788], [6.936, 9.002, 21.444], [9.459, 5.506, 21.255], [8.32, 8.908, 17.676], [10.316, 9.011, 14.019], [0.893, 7.683, 16.083], [3.645, 7.112, 15.874], [6.759, 3.602, 15.771], [1.771, 0.374, 17.88], [5.614, 7.296, 19.446], [2.486, 8.703, 15.22], [0.34, 7.333, 19.022], [1.892, 3.636, 17.654], [9.999, 6.446, 13.864], [10.608, 0.671, 14.072], [4.447, 4.606, 14.951], [7.92, 6.449, 13.818], [0.658, 5.309, 17.516], [3.183, 5.315, 17.645], [3.049, 7.246, 19.479], [3.096, 3.682, 19.567], [5.536, 7.819, 15.571], [7.971, 4.623, 13.099], [5.771, 8.735, 17.331], [5.511, 3.943, 12.307], [0.874, 4.155, 13.777]]}, "notes_on_the_results": {"known_limit": "Where our DFT code holds a lanthanide's 4f shell in the core, it uses pslibrary's PAW files with an added f projector. That projector was set by agreement with VASP, so a repeat in VASP isn't wholly independent. "}, "run_times": ["melt and quench of 2 cells with the learned potential PET-MAD, 64 runs (167 atoms): 2,183 to 5,127 s each on 4 vCPUs (AMD EPYC, Intel Xeon).", "r²SCAN relaxation in our DFT code, 128 runs (167 atoms): 126 to 1,354 s each on 16 vCPUs (AMD EPYC, Intel Xeon).", "HSE06 single point in our DFT code, 3 runs (167 atoms): 932 to 1,155 s each on 16 vCPUs (Intel Xeon)."]}